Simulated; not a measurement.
{"formula": "BiCu6O8Br", "space_group": "Fm-3m", "property": "relaxed structure and formation energy", "method": {"name": "r²SCAN+U (U = 3 eV on Cu)", "program": "dft", "known_error": "On oxides, oxysalts and halides of mono- and divalent Cu in our tests, each left out of the fit of its elements' energies, it missed measured formation enthalpies by 0.02 eV per atom on average. Its competing phases and elements may have used any of our builds. Put on one zero, their energies agreed within 0.13 meV per atom in nine of ten, but about one magnetic run in fifty ended in another state."}, "notes": ["A learned potential took the relaxation's first steps, and DFT finished it. No distortion of lower symmetry was looked for, except any that an order of spins or orbitals brings, so the crystal may be unstable against one.", "The values with spin–orbit coupling rest on a further run, with no atom moved and the spins started along c. All the others leave it out. In our tests on four compounds of Pb, formation energies lay 0.12 eV per atom below measured enthalpies on average without the coupling, and 0.03 below with it.", "The hull is built from a list of measured and predicted phases of these elements, in the same method. Most of those were relaxed by a learned potential and then loosely by DFT, which in a few left the potential's cell as it was.", "The energies of the metals with a U, and of O₂, F₂ and Cl₂, each have a shift that is fitted to measured formation enthalpies.", "Our list of phases has no other structure of this formula, so none was compared.", "Its gap is called direct or indirect in the zone of the magnetic cell, which is twice as large as the crystal's primitive cell and folds its bands.", "In our tests on ten oxides and oxychlorides of divalent Cu, the gap in r²SCAN with a U missed measured ones by 0.4 eV on average, and was from 1.0 too narrow to 0.4 too wide.", "r²SCAN+U can choose the wrong magnetic order, or give one to a crystal that really has none.", "Where Cu is beyond divalent, the gap and the moments can be false: r²SCAN with a U gave both to LaCuO₃, whose films are paramagnetic metals (Wang et al., arXiv:2504.07369, 2025)."], "caution": "Some of these results are doubtful; see the notes after them.", "structure": {"cell": {"a": 9.256}, "sites": [["Bi", "4a", 0, 0, 0], ["Cu", "24d", 0, 0.25, 0.25], ["Br", "4b", 0.5, 0.5, 0.5], ["O", "32f", 0.1408, 0.1408, 0.1408]], "relaxed_in": "r²SCAN+U (U = 3 eV on Cu)", "before_relaxation": {"source": "a calculated one, made by putting other elements into a structure from the Materials Project or the Crystallography Open Database and relaxing it with the learned potential PET-OMat", "space_group": "Fm-3m", "cell": {"a": 9.344}, "sites": [["Bi", "4a", 0, 0, 0], ["Cu", "24d", 0, 0.25, 0.25], ["Br", "4b", 0.5, 0.5, 0.5], ["O", "32f", 0.1444, 0.1444, 0.1444]]}}, "values": {"formation_energy_eV_per_atom": -0.899, "energy_above_hull_meV_per_atom": 0, "band_gap_eV": 0.31, "gap_is_direct": true, "least_direct_gap_eV": 0.31, "density_g_per_cm3": 6.69, "volume_Å3_per_atom": 12.39, "magnetic_order": "antiferromagnetic", "kind_of_order_is_decided_in_this_method": true, "net_moment_μB_per_formula_unit": 0.0, "formation_energy_with_spin_orbit_eV_per_atom": -0.87, "band_gap_with_spin_orbit_eV": 0.34, "dimensions_of_bonding": 3, "is_polar": false, "nearest_neighbours_Å": {"Cu–O": 1.93, "Bi–O": 2.26, "Cu–Br": 3.27}, "neighbours": {"Bi": "8 O at 2.26 Å [BiO₈ cube]", "Cu": "4 O at 1.93 Å, 2 Bi at 3.27 Å, 8 Cu at 3.27 Å and 2 Br at 3.27 Å", "Br": "12 Cu at 3.27 Å", "O": "3 Cu at 1.93 Å and 1 Bi at 2.26 Å"}, "lowest_mixture_of_other_formulas": [{"formula": "CuO", "space_group": "C2/c", "share_of_atoms": 0.75, "formation_energy_eV_per_atom": -0.813, "structure_is_from": "the Materials Project"}, {"formula": "BiOBr", "space_group": "P4/nmm", "share_of_atoms": 0.188, "formation_energy_eV_per_atom": -1.292, "structure_is_from": "the Materials Project"}, {"formula": "O2", "share_of_atoms": 0.062}], "energy_above_that_mixture_meV_per_atom": -47}, "notes_on_the_results": {"notes": ["Through its 8 O, Bi shares edges with 12 Cu. Through its 2 Br and 4 O, Cu shares edges with 2 Bi and 8 Cu, and corners with 14 Cu (Cu–Br–Cu 90 to 180°).", "The formation energy is relative to rhombohedral Bi, Cu's fitted energy, solid Br₂ and O₂'s fitted energy.", "In its magnetic order, a distortion shifts atoms by up to 0.05 Å, which is averaged out in the structure that is given.", "Occupations of the d shells' natural orbitals, out of 1 for each spin, with U = 3 eV on Cu: Cu, majority 1.00 × 2, 0.99 × 2, 0.98 and minority 1.00 × 2, 0.99, 0.98, 0.39.", "The electrons with a U may settle in several states, and this is the lowest that a search found in this cell.", "Spin–orbit coupling changes the gap by at most a third, and on average narrows the direct gaps by under a third of the least one, so the bands are taken not to be inverted by it. Its band edges weren't searched for again with spin–orbit coupling, so its gap with that may be too wide."]}, "run_times": {"relaxation_and_ground_state": ["The learned potential PET-MAD, first guess at the structure, which DFT may not use (16 atoms): 11 s on 4 vCPUs (AMD EPYC).", "r²SCAN+U single point, 12 runs: from 7 s (16 atoms, 5×5×5 k-mesh, light settings) to 38 s (16 atoms, 75 k-points, spin-polarised) on 4 vCPUs (Intel Xeon), summing to 4.1 min.", "r²SCAN+U single point, 9 runs (spin-polarised, light settings): from 10 s to 36 s (both of those: 32 atoms, 64 k-points) on 16 vCPUs, summing to 2.9 min.", "r²SCAN+U search for the lowest filling of the orbitals, 3 runs (spin-polarised, light settings): from 16 s (16 atoms, 16 k-points) to 56 s (32 atoms, 8 k-points) on 4 vCPUs (Intel Xeon), summing to 1.9 min.", "r²SCAN+U relaxation, 9 runs (spin-polarised): from 9 s (16 atoms, 6×6×6 k-mesh, 6 steps) to 50 s (16 atoms, 200 k-points, 5 steps) on 16 vCPUs, summing to 3.9 min.", "r²SCAN+U single point with band energies, 3 runs (32 atoms, spin-polarised): from 13 s (36 k-points, bands at 10 k-points) to 73 s (216 k-points, bands at 39 k-points) on 16 vCPUs, summing to 2.4 min.", "r²SCAN+U+SOC single point with band energies (32 atoms, 36 k-points, bands at 10 k-points): 65 s on 16 vCPUs (Intel Xeon).", "Together these used 3.1 vCPU-hours."]}}